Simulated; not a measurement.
{"formula": "NiPtSnO6", "space_group": "P4_2nm", "property": "plasma frequency and Fermi velocity", "method": {"name": "r²SCAN+U (U = 2.4 eV on Ni)", "program": "The DFT code and BoltzTraP2 26.3.1", "known_error": "In our tests on 28 metals, its plasma frequencies missed the measured ones by 13% in the median and were mostly too high, most of all in the magnets Fe and FeSn, at 1.7 and 2.6 times the measured."}, "notes": ["BoltzTraP2 interpolated the bands from 148 irreducible k-points. The sums over the Fermi surface are at 300 K, without spin–orbit coupling. The plasma frequency is Drude's, unscreened. All electrons are taken to have one mean free path λ, which isn't calculated. Correlations that make electrons heavier are left out.", "These figures depend on the U, and this method can leave a real Mott insulator metallic.", "These are the figures of the magnetic order that is given, and can change much with that order.", "The remaining notes are on the crystal's structure and ground state.", "The magnetic orders were compared without spin–orbit coupling, which is strong on Pt, and can change which is lowest.", "r²SCAN+U can choose the wrong magnetic order, or give one to a crystal that really has none."], "caution": "Some of these results are doubtful; see the notes after them.", "values": {"plasma_frequency_eV": 0.53, "rms_fermi_velocity_1e5_m_per_s": 0.9, "resistivity_times_mean_free_path_1e-16_ohm_m2": 170, "lowest_plasma_frequency_eV": 0.19, "highest_plasma_frequency_eV": 0.64, "resistivity_times_mean_free_path_along_best_axis_1e-16_ohm_m2": 121, "resistivity_times_mean_free_path_along_worst_axis_1e-16_ohm_m2": 927}, "structure": {"cell": {"a": 4.595, "c": 9.411}, "sites": [["Ni", "2a", 0, 0, 0], ["Pt", "2a", 0, 0, 0.335], ["Sn", "2a", 0, 0, 0.668], ["O", "4c", 0.1875, 0.1875, 0.1702], ["O", "4c", 0.1945, 0.1945, 0.4943], ["O", "4c", 0.204, 0.204, 0.8357]], "relaxed_in": "r²SCAN+U (U = 2.4 eV on Ni)", "starting_structure": "a calculated one from the Alexandria database"}, "ground_state": {"method": "r²SCAN+U", "program": "dft", "energy_above_hull_meV_per_atom": 89, "magnetic_order": "antiferromagnetic"}, "notes_on_the_results": {"notes": ["The plasma frequency is 0.64 eV in the ab plane and 0.19 along c, with a root mean square of 0.53. On their own k-mesh, these sums have 0.15 states per eV and atom at the Fermi level.", "The resistivity times λ is 121 × 10⁻¹⁶ Ω m² in the ab plane and 927 along c, with a harmonic mean of 170.", "A plasma frequency under 0.2 eV may be mostly the k-mesh's noise.", "In this method it has few carriers, whose number rests on a slight overlap of the bands, so these figures are only rough.", "The remaining notes are on the crystal's structure and ground state.", "The crystal comes out as a metal with its U, which suits insulators: a U favours moments, and an order of charges or orbitals that would open a gap can be missed."]}, "run_times": {"this_property": ["r²SCAN+U single point with band energies, 7 runs (36 atoms, 243 k-points, spin-polarised): from 72 s (bands at 27 k-points) to 3.8 min (bands at 160 k-points) on 16 vCPUs (AMD EPYC), summing to 19 min.", "BoltzTraP2, band interpolation and Boltzmann transport, 3 runs (36 atoms, 20 bands): from 4 s (27 irreducible k-points) to 5 s (148 irreducible k-points) on 4 vCPUs (AMD EPYC), summing to 13 s.", "Together these used 5.1 vCPU-hours."]}}